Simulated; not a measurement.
{"formula": "CuAuIn", "space_group": "Imma", "property": "Mössbauer parameters", "of": {"nucleus": "197Au"}, "method": {"name": "r²SCAN", "program": "dft", "known_error": "Those of linear gold(I) were 11 to 38% too small, and those of square-planar gold(III) up to 1.9 mm/s off, most of all where the measured one is near zero."}, "notes": ["Spin–orbit coupling is left out, which can move the gradients at and beside Au and In. In our tests it moved some heavy elements' by next to nothing, and Bi's in Bi₂Se₃ by over half."], "values": {"sites": {"Au": {"isomer_shift_mm_per_s": null, "quadrupole_splitting_mm_per_s": -2.98, "Vzz_1e21_V_per_m2": -28.0, "asymmetry": 0.1, "Vzz_axis": "at 35° to its shortest bond (to Cu)"}}}, "structure": {"cell": {"a": 5.238, "b": 5.499, "c": 7.235}, "sites": [["Cu", "4c", 0.25, 0.25, 0.25], ["Au", "4a", 0, 0, 0], ["In", "4e", 0, 0.25, 0.6161]], "relaxed_in": "r²SCAN", "starting_structure": "a calculated one from the Alexandria database"}, "ground_state": {"method": "r²SCAN", "program": "dft", "energy_above_hull_meV_per_atom": 123, "magnetic_order": "none"}, "notes_on_the_results": {"notes": ["The parameters are for atoms at rest. Velocities are for the γ ray of 77.3 keV. The splitting has the sign of eQVzz, for the ground level's tabulated quadrupole moment Q of +547 mb (Stone, IAEA, INDC(NDS)-0833, 2021).", "At Au the isomer shift comes out as +1.93 mm/s.", "By Löwdin's projections in the DFT code, Au's d orbitals hold 9.68 electrons, and dxy + dx²−y² − (dxz + dyz)/2 − dz² is +0.01, with z along the axis of Vzz. These counts move charge from anions to cations, so they compare only between sites with like neighbours, and to about 0.03 electron. A positive imbalance makes Vzz more positive, but uneven p orbitals, which aren't counted, often outweigh it.", "The isomer shift is against a source in Pt, from the density at the nucleus by a straight line that is fitted to the measured shifts of 12 sites. It misses those by nearly a fifth of their range, so the shift isn't given as a value.", "The remaining notes are on the crystal's structure and ground state.", "The crystal's relaxation began in space group C2/c with 6 atoms in the primitive cell, and ended within 0.03 Å of the higher symmetry of space group Imma."]}, "run_times": {"this_property": ["r²SCAN single point with electric field gradients (6 atoms, 3,888 k-points): 2.6 min on 4 vCPUs (Intel Xeon).", "r²SCAN single point with electric field gradients on a coarser k-mesh as a check (6 atoms, 12×12×12 k-mesh): 68 s on 4 vCPUs (Intel Xeon).", "r²SCAN single point (6 atoms, 10×10×10 k-mesh): 41 s on 4 vCPUs (Intel Xeon).", "Together these used 18 vCPU-minutes."]}}